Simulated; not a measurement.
{"property": "migration barrier of a dopant or an impurity", "host": "ZnO", "host_structure": "wurtzite", "guest": "Ag", "defect": "interstitial Ag", "charge": 1, "unpaired_electrons": 0, "choice_of_charge": "A rough first look in r²SCAN tried the charges +2, +1 and 0, and set aside +2 and 0, for which it had no lowest form that held its carriers. This one was taken as the only one left. It needn't be the stable one at a given Fermi level.", "definition": "The highest point of the lowest path that was found on which the guest can travel without end in at least one direction, counted from the defect's lowest form (a form is a relaxed local minimum), at a fixed charge and spin. As for diffusion in equilibrium, the path needn't pass through that form, though a guest that starts there has to get out of it first. The guest may take a host atom's site while that atom stays beside it (within 3.3 Å for the lowest form, unless the path has a lower one, and about 4.7 Å on the way, or 0.3 Å more in the larger cell). It leaves out the energy to form the defect, and any trapping at others.", "method": "Plane-wave PAW DFT in our DFT code, on the host's r²SCAN lattice, with the supercell fixed and all atoms free. Forms were relaxed from many starts and joined by climbing-image elastic bands, in r²SCAN at 420 eV, in 96 sites with one mean-value k-point. The search then went on from its low forms and hops in 300 sites with one mean-value k-point. In all it took 70 relaxations and 56 bands in r²SCAN. r²SCAN's barrier is from single points on the deciding structures, at 520 eV with 2×2×2 k-points. HSE06's adds to each of those the change from r²SCAN to HSE06 in the 96-site cell, where both relaxed the forms and the bands. HSE06 had no search of its own. The barrier has no spin polarisation. Single points at 420 eV, with the searches' k-points, then tested the lowest form and the highest saddle against r²SCAN's triplet and, if that lay under 2.5 eV above, against a start with opposite spins. Warnings about magnetism can come from those. A charged cell has a uniform background, and no correction, which would nearly cancel in a barrier. There is no zero-point, thermal, spin–orbit or added dispersion term.", "known_errors": "Against measured barriers of interstitials, r²SCAN missed 13 in covalent semiconductors, mostly silicon, by 0.11 eV on average (at worst 0.75 too low); 5 of H, Li and He in TiO₂, SnO₂ and In₂O₃ by 0.42 eV on average (at worst 1.15 too low); and 10 loosely measured ones, most in nitrides, by 0.43 eV on average (at worst 1.15 too low). HSE06 did about as well. None was of a halogen or in HfO₂, ZrO₂ or Al₂O₃, and a measured barrier can include trapping or be along a harder direction. The search can miss a lower form or path. A second one, with other random starts and twice the effort, moved 3 of 97 barriers by over 0.1 eV. VASP, on the same structures, came within 0.02 eV of 18 r²SCAN barriers of closed-shell defects in hosts with a gap, on average, and 0.11 at worst.", "migration_barrier_eV": {"r2SCAN": 0.41, "HSE06": 0.41}, "r2SCAN_barrier_is_for_travel": "within the (0 0 1) plane", "directions": {"about": "These are r²SCAN's as relaxed, and those by extent count from form A. Directions and planes are in the conventional cell, and stand for their equivalents, which together may span more dimensions than one path does. All but the lowest had a lighter search, and so are upper bounds.", "r2SCAN_barriers_by_extent_of_travel_eV": {"within the (0 0 1) plane": 0.41, "in all three dimensions": 0.48}}, "path": {"about": "Structures and energies here are r²SCAN's as relaxed, before the final single points, and energies count from form A. A letter stands for all of a form's copies by symmetry, and a hop may be taken either way. Up to five of the lowest forms are listed, with those on the path. Other atoms than those named may lie well off their sites.", "forms": {"A": {"r2SCAN_energy_eV": 0.0, "is": "Ag between the sites. Nearest to the guest are 1 O at 2.12 Å, 1 Zn at 2.40 Å, 4 O at 2.40 to 2.59 Å and 2 Zn at 2.61 Å."}, "B": {"r2SCAN_energy_eV": 0.07, "is": "Ag between the sites, with a displaced Zn atom 2.4 Å from it. Nearest to the guest are 2 O at 2.02 to 2.10 Å and 2 Zn at 2.37 to 2.50 Å."}, "C": {"r2SCAN_energy_eV": 0.23, "is": "Ag between the sites. Nearest to the guest are 2 O at 2.01 to 2.09 Å and 1 Zn at 2.42 Å."}, "D": {"r2SCAN_energy_eV": 0.35, "is": "Ag between the sites, with a displaced Zn atom 2.4 Å from it. Nearest to the guest are 2 O at 2.02 to 2.04 Å and 1 Zn at 2.42 Å."}, "E": {"r2SCAN_energy_eV": 0.54, "is": "Ag between the sites. Nearest to the guest are 3 O at 2.22 to 2.23 Å, 6 Zn at 2.42 to 2.59 Å and at least 3 O at 2.54 to 2.55 Å."}}, "hops": [{"hop": 1, "between": ["A", "A"], "largest_moves": "Ag by 1.4 Å, Zn by 1.1 Å and Zn by 1.1 Å", "r2SCAN_energies_along_it_eV": [0.0, 0.34, 0.41, 0.35, 0.14, 0.0], "is_the_highest": true}, {"hop": 2, "between": ["A", "A"], "largest_moves": "Ag by 1.8 Å", "r2SCAN_energies_along_it_eV": [0.0, 0.07, 0.07, 0.07, 0.0]}], "a_sequence_of_hops_that_repeats": [1, 2], "at_the_highest_saddle": "Nearest to the guest are 3 O at 2.23 to 2.35 Å, 4 Zn at 2.49 to 2.61 Å and 3 O at 2.56 to 2.74 Å."}, "r2SCAN_as_relaxed_by_sites_in_the_supercell_eV": {"96": 0.4, "300": 0.41, "96, for the larger cell's form and saddle": 0.4}, "structures": {"about": "The cells are the host's r²SCAN ones. The atoms are those within 4.5 Å of the guest, in Å from it, as r²SCAN relaxed them. The saddle needn't lie beside the lowest form.", "space_group": "P6_3mc (186)", "conventional_cell_ang": [[3.235, 0.0, 0.0], [-1.618, 2.802, 0.0], [0.0, 0.0, 5.211]], "supercell_ang": [[0.0, 0.0, -15.634], [8.088, -14.008, 0.0], [-8.088, -14.008, 0.0]], "lowest_form": ["Ag 0.00 0.00 0.00", "O 0.91 -0.52 1.85", "Zn 1.05 -0.61 -2.07", "O -0.75 -1.47 -1.75", "O 0.90 1.38 -1.75", "O -0.69 2.28 1.02", "O -2.32 -0.54 1.02", "Zn -0.82 -1.59 1.91", "Zn 0.97 1.50 1.91", "Zn -2.41 -0.54 -1.00", "Zn -0.74 2.36 -1.00", "O -2.33 1.34 -1.60", "Zn -2.33 1.35 1.67", "Zn 2.59 -1.49 1.76", "Zn -0.71 -3.31 -0.97", "Zn 2.51 2.27 -0.97", "O 2.51 2.28 1.01", "O -0.72 -3.32 1.01", "O 2.66 -1.54 -1.77", "Zn -0.84 -1.52 -3.77", "Zn 0.90 1.49 -3.77", "O -0.79 -1.51 3.84", "O 0.91 1.44 3.84", "O 0.94 -0.54 -4.13", "O 4.12 -0.53 1.01", "O 2.52 -3.31 1.01", "Zn 2.54 -3.34 -0.96", "Zn 4.16 -0.53 -0.97", "Zn 0.92 -0.53 4.18"], "highest_saddle": ["Ag 0.00 0.00 0.00", "O 1.23 -1.14 1.47", "O -0.37 1.64 1.47", "O 1.29 0.74 -1.82", "Zn 1.29 -1.26 -1.71", "Zn -0.44 1.75 -1.71", "Zn 1.37 0.79 2.01", "O -2.02 -1.17 1.05", "Zn -2.10 -1.21 -0.97", "O -2.06 0.68 -1.67", "O -0.44 -2.12 -1.67", "Zn -0.41 -2.15 1.80", "Zn -2.07 0.72 1.80", "Zn 2.84 1.64 -0.93", "O 2.85 1.64 1.05", "Zn 2.87 -2.11 1.72", "Zn -0.40 3.54 1.72", "O 2.94 -2.15 -1.67", "O -0.40 3.62 -1.67", "Zn -0.40 -3.97 -0.93", "Zn -3.63 1.64 -0.93", "O -0.40 -3.96 1.04", "O -3.63 1.63 1.04", "Zn 1.28 0.74 -3.84", "O 1.26 0.73 3.93", "Zn -0.49 -2.17 -3.69", "Zn -2.12 0.66 -3.69", "O -0.43 -2.12 3.77", "O -2.05 0.69 3.77", "O -0.44 1.68 -4.11", "O 1.23 -1.22 -4.11"]}, "warnings_in_any_run_including_those_set_aside": {"cutoff_below_recommended": "The cutoff of 420 eV is below the recommended 500 eV.", "lost_moment": "An atom or the cell lost its initial magnetic moment.", "barrier_in_doubt": "The path is highest at an end point, so it has no barrier, to the accuracy of force_tolerance.", "neb_end_point": "The last end point is at least 0.066 eV higher than another geometry on the same side of the energy maximum, so the barrier from this end point is underestimated.", "no_starting_moments": "The calculation may have missed a lower-energy magnetic state."}, "run_times": ["a first look at one charge, with several r²SCAN relaxations side by side, in our DFT code (97 atoms): 347 s on 16 vCPUs (AMD EPYC).", "a stretch of the search, which is many r²SCAN relaxations and elastic bands, in our DFT code, 4 runs (97 to 301 atoms): 673 to 6,218 s each on 16 vCPUs (AMD EPYC).", "r²SCAN single point, in our DFT code, 2 runs (97 atoms): 23 to 25 s each on 16 vCPUs (AMD EPYC).", "r²SCAN single point, at the higher cutoff and on the finer mesh, in our DFT code, 5 runs (301 atoms): 487 to 524 s each on 16 vCPUs (AMD EPYC).", "relaxations in r²SCAN and then in HSE06, in our DFT code, 2 runs (97 atoms): 89 to 127 s each on 16 vCPUs (AMD EPYC).", "elastic bands in r²SCAN and then in HSE06, with their ends' relaxations, in our DFT code, 3 runs (97 atoms): 435 to 512 s each on 16 vCPUs (AMD EPYC).", "HSE06 single point, in our DFT code (97 atoms): 78 s on 16 vCPUs (AMD EPYC).", "r²SCAN single points that test a closed shell against spin-polarised states, in our DFT code (301 atoms): 861 s on 16 vCPUs (AMD EPYC).", "r²SCAN and HSE06 single points that test a closed shell against spin-polarised states, in our DFT code, 2 runs (97 atoms): 451 to 499 s each on 16 vCPUs (AMD EPYC)."]}